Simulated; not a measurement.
{"formula": "Er2CdS4", "space_group": "Fd-3m", "property": "band gap under pressure", "method": {"name": "r²SCAN, from cells of slightly less and more volume with the shape and atoms relaxed, at 0 K", "program": "our DFT code", "known_error": "In our tests of r²SCAN on nine mostly stiff crystals without moments, the gap's dE/d ln V was on average 1.0 eV from the measured one and its dE/dP 7 meV per GPa, though a soft crystal's error per GPa can be many times that; none of those tests used our PAW files with 4f in the core."}, "notes": ["With 4f held in the core, the band edges are those of the other electrons, and the real crystal may have a 4f level between them.", "The remaining notes are on the crystal's structure and ground state.", "Er is calculated as trivalent, with its 4f electrons held in the core, so their moment and levels are left out. Its PAW file is pslibrary's, regenerated with an added f projector that was set by agreement with VASP.", "The gap in r²SCAN is typically 20 to 30% too narrow, by our tests."], "caution": "Some of these results are doubtful; see the notes after them.", "structure": {"origin_choice": 2, "cell": {"a": 11.155}, "sites": [["Er", "16c", 0, 0, 0], ["Cd", "8b", 0.375, 0.375, 0.375], ["S", "32e", 0.2425, 0.2425, 0.2425]], "relaxed_in": "r²SCAN", "starting_structure": "a measured one from the Crystallography Open Database"}, "values": {"gap_slope_with_pressure_meV_per_GPa": -12.8, "gap_slope_with_log_volume_eV": 0.91, "least_direct_gap_slope_with_log_volume_eV": 0.91, "hydrostatic_bulk_modulus_GPa": 70.8}, "ground_state": {"method": "r²SCAN", "program": "our DFT code", "energy_above_hull_meV_per_atom": 0, "band_gap_eV": 1.58, "magnetic_order_without_4f_moments": "none"}, "notes_on_the_results": {"notes": ["With 2% less and more volume (steps of 0.02 in ln V), and the shape and atoms relaxed, the pressure changes by +1.48 and −1.35 GPa, which is a bulk modulus of 70.8 GPa.", "The r²SCAN gap changes by −21 meV when squeezed and by +15 meV when stretched, so dE/d ln V is 0.91 eV and dE/dP is −12.8 meV per GPa.", "The gap stays direct, so the least direct gap has nearly the same slope.", "A slope of under 1 eV in the volume is within the method's error, so even its sign is unsure.", "The remaining notes are on the crystal's structure and ground state.", "Learned potentials relaxed some other structures of this formula and put them higher, and DFT didn't calculate them, so one may still be lower."]}, "run_times": {"this_property": ["Our DFT code, r²SCAN relaxation in a fixed cell, 3 runs (14 atoms, 5×5×5 k-mesh): from 8 s (1 step) to 10 s (3 steps) on 16 vCPUs (AMD EPYC), summing to 28 s.", "Our DFT code, r²SCAN single point with band energies, 3 runs (14 atoms, 3×3×3 k-mesh, bands at 8 k-points): 7 to 9 s each on 4 vCPUs (AMD EPYC), summing to 25 s.", "Together these used 9.1 vCPU-minutes."]}}